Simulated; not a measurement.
{"formula": "Ba2MgV2Si4O14", "space_group": "P1", "property": "effective masses", "method": {"name": "r²SCAN+U without spin–orbit coupling or phonons, as the bare bands' conductivity masses, averaged over each edge's carriers at 300 K", "program": "The DFT code and BoltzTraP2 26.3.1"}, "notes": ["A carrier's mass is the harmonic mean over directions.", "The distance to the next band is the least at one k-point, among the states within 0.1 eV of the edge.", "A density-of-states mass is that of one band with both spins which would hold as many carriers.", "The moments are held in their order, which a real crystal may have lost at 300 K. Another order, even of nearly the same energy, can halve or double a heavy mass.", "Values are capped at 50 mₑ. A heavier mass is only rough, and the interpolation's noise can make it far too light.", "These masses can depend strongly on the U, and with the same U two codes differed by a quarter in one of our tests. Real carriers in such a crystal may hop as small polarons, which are left out.", "Coordinates of k are in the reciprocal axes of the conventional cell.", "The remaining notes are on the crystal's structure and ground state.", "In our tests on oxides, the gap in r²SCAN with a U missed measured ones by 0.5 eV on average, and was about as often too wide as too narrow.", "r²SCAN+U can choose the wrong magnetic order, or give one to a crystal that really has none."], "caution": "Some of these results are doubtful; see the notes after them.", "values": {"electron_mass_mₑ": 37, "electron_masses_by_direction_mₑ": {"along [1−10]": 13, "at 16° from [110]": "over 50", "at 5° from the normal to the ab plane": "over 50"}, "electron_density_of_states_mass_mₑ": 14, "effective_density_of_conduction_states_at_300_K_per_cm3": 1.4e+21, "conduction_bottom_at": "near k = (0.33, −0.2, 0)", "distance_to_the_next_conduction_band_of_its_spin_eV": 0.36, "distance_to_the_conduction_bottom_of_the_other_spin_eV": 1.11, "hole_mass_mₑ": "over 50", "hole_masses_by_direction_mₑ": {"at 3° from the normal to the ac plane": 39, "at 9° from the normal to the bc plane": "over 50", "at 6° from c": "over 50"}, "hole_density_of_states_mass_mₑ": 13, "effective_density_of_valence_states_at_300_K_per_cm3": 1.2e+21, "valence_top_at": "Γ", "distance_to_the_next_valence_band_of_its_spin_eV": 0.44, "distance_to_the_valence_top_of_the_other_spin_eV": 2.65}, "structure": {"cell": {"a": 5.526, "b": 7.327, "c": 8.016, "alpha": 89.24, "beta": 72.29, "gamma": 85.65}, "sites": [["Ba", "1a", 0, 0, 0], ["Ba", "1a", 0.4011, 0.4888, 0.1692], ["Mg", "1a", 0.0386, 0.3877, 0.725], ["V", "1a", 0.2663, 0.7102, 0.6472], ["V", "1a", 0.3293, 0.9954, 0.3421], ["Si", "1a", 0.5916, 0.2108, 0.7772], ["Si", "1a", 0.6669, 0.7712, 0.7586], ["Si", "1a", 0.8156, 0.7163, 0.3417], ["Si", "1a", 0.8219, 0.2767, 0.3688], ["O", "1a", 0.0861, 0.8015, 0.2742], ["O", "1a", 0.108, 0.1866, 0.2718], ["O", "1a", 0.2163, 0.9448, 0.573], ["O", "1a", 0.2591, 0.5089, 0.5241], ["O", "1a", 0.2938, 0.2633, 0.8259], ["O", "1a", 0.3874, 0.7025, 0.8564], ["O", "1a", 0.6125, 0.1809, 0.3063], ["O", "1a", 0.6171, 0.8041, 0.244], ["O", "1a", 0.6488, 0.9889, 0.8009], ["O", "1a", 0.6786, 0.741, 0.5531], ["O", "1a", 0.737, 0.2958, 0.9008], ["O", "1a", 0.7708, 0.2753, 0.582], ["O", "1a", 0.8416, 0.493, 0.3013], ["O", "1a", 0.9028, 0.6683, 0.8062]], "relaxed_in": "r²SCAN+U (U = 1 eV on V)", "starting_structure": "a calculated one from the Alexandria database"}, "ground_state": {"method": "r²SCAN+U", "program": "dft", "energy_above_hull_meV_per_atom": 93, "magnetic_order": "ferromagnetic", "kind_of_order_is_decided_in_this_method": false}, "notes_on_the_results": {"notes": ["Electrons, whose edge lies at a point near k = (0.33, −0.2, 0): 12.9 mₑ along [1−10], 290 at 16° from [110] and 1000 at 5° from the normal to the ab plane, with a harmonic mean of 36.5. Their density-of-states mass, that of one band with both spins which would hold as many carriers as all their valleys do, is 14.5 mₑ. At the edge's own wavevector, the next band of its spin lies 0.64 eV higher. Among the states within 0.1 eV of the edge, that vertical distance falls to about 0.36 eV. The other spin's edge lies about 1.11 eV higher.", "Holes, whose edge lies at Γ: 39.1 mₑ at 3° from the normal to the ac plane, 110 at 9° from the normal to the bc plane and 230 at 6° from c, with a harmonic mean of 78. Their density-of-states mass, that of one band with both spins which would hold as many carriers as all their valleys do, is 13.1 mₑ. At the edge's own wavevector, the next band of its spin lies 0.53 eV lower. Among the states within 0.1 eV of the edge, that vertical distance falls to about 0.44 eV. The other spin's edge lies about 2.65 eV lower.", "HSE06 puts the conduction bottom at zone-boundary point k = (0, 0.5, −0.5), so the electrons' masses may differ from these.", "The gap of these bands, 1.22 eV, is well under HSE06's, 2.52, but HSE06 can overstate the gaps of such compounds, so either may be the nearer.", "The remaining notes are on the crystal's structure and ground state.", "The magnetic order is undecided, since the lowest states are too close to rank with confidence."], "on_the_method": {"known_error": "We have no test on magnets or on bands as narrow as its electrons' and holes', whose masses depend strongly on the functional and the U, and whose real carriers often hop as small polarons."}}, "run_times": {"this_property": ["r²SCAN+U single point with band energies, 5 runs (23 atoms, 192 k-points, spin-polarised): from 61 s (bands at 1 k-point) to 3.3 min (bands at 320 k-points) on 16 vCPUs (AMD EPYC), summing to 9.5 min.", "BoltzTraP2, band interpolation and Boltzmann transport (23 atoms, 4 bands, 101 irreducible k-points): 3 s on 4 vCPUs (AMD EPYC).", "Together these used 2.5 vCPU-hours."]}}